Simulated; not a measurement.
{"formula": "Mg2Ni3Al", "space_group": "R-3m", "property": "optical response and colour of a metal", "method": {"name": "r²SCAN", "program": "dft", "known_error": "In our tests on 21 metals, its reflectance near 633 nm missed the measured one by 4 percentage points in the median, but by 19 to 28 in copper, TiN and AuAl₂, and in an earlier test by 38 in VN."}, "notes": ["The spectrum is that of independent particles, without local fields or spin–orbit coupling. The free electrons' damping isn't calculated, but taken as 0.1 eV. The transitions between bands are smeared by 0.1 eV, and their lifetimes, which would smooth peaks and dips, are left out.", "A reflectance is a flat surface's at normal incidence, and the colour is that of its mirror reflection in daylight. They and ε are means over polarisations. The film is free-standing and has that mean ε, and the sunlight is AM1.5G. The sphere is far smaller than the wavelength, and a value for a range is a mean over photon energy.", "The lowest plasmon is taken as the first energy at which ε₁ rises through zero with an ε₂ under 2, or under 5 if that zero is sharp. The strongest peak of energy loss can lie far higher. Over 8 eV ε₁ often grazes zero, so the plasmon can be many eV wide, and another zero could have counted. Its energy hasn't been tested against measurement."], "caution": "The crystal's structure or ground state is in some doubt; see the notes after the results.", "structure": {"cell": {"a": 4.979, "c": 11.367}, "sites": [["Mg", "6c", 0, 0, 0.3768], ["Ni", "9d", 0.5, 0, 0.5], ["Al", "3a", 0, 0, 0]], "relaxed_in": "r²SCAN", "starting_structure": "a calculated one from the Alexandria database"}, "values": {"unscreened_plasma_energy_of_free_electrons_eV": 3.96, "least_unscreened_plasma_energy_over_polarisations_eV": 3.35, "polarisation_of_plasmon_and_onset": "along c", "lowest_plasmon_eV": 15.46, "interband_onset_eV": null, "reflectance_percent": {"450 nm": 50, "550 nm": 57, "633 nm": 65, "650 nm": 66}, "permittivity_at_633_nm": {"ε1": -10, "ε2": 17}, "interband_ε2": {"0.5 eV": 57, "0.75 eV": 81, "1 eV": 62, "1.25 eV": 39, "1.5 eV": 24, "2 eV": 16, "3 eV": 9.4, "5 eV": 5.8}, "plasmonic_quality_−ε1/ε2_at_633_nm": 0.59, "colour_CIELAB": {"L*": 81, "a*": 4, "b*": 8, "C*": 9}, "sunlight_absorbed_by_an_opaque_piece_percent": 35, "daylight_through_a_10_nm_film_percent": 31, "width_of_hyperbolic_range_eV": 0.0, "absorption_of_a_small_sphere_in_water_um2_per_um3": {"400 to 700 nm": 21, "700 to 1350 nm": 4.0}, "mean_interband_ε2_from_800_to_2500_nm": 54}, "ground_state": {"method": "r²SCAN", "program": "dft", "energy_above_hull_meV_per_atom": 6, "magnetic_order": "none"}, "notes_on_the_results": {"notes": ["The free electrons' plasma energy is 3.96 eV (3.4 across c and 5.0 along c). The plasmon is given for light polarised along c, where the crystal conducts best. With the transitions between bands, the lowest plasmon lies at 15.46 eV, where that polarisation's ε₁ rises through zero and ε₂, with the free electrons' part, is 0.84.", "Up to 8 eV, the mean ε₂ of the transitions between bands has local peaks of 81 at 0.8 eV and 11 at 3.8 eV. For light polarised along c, the ε₂ of the transitions between bands is already over 1 at 0.3 eV, the lowest energy that is looked at, so no onset is given. A clear window, in which it stays under 1 just above the plasmon, is looked for only where the plasmon lies under 5 eV.", "At 633 nm, depending on the polarisation, it reflects 63% across c and 69% along c, a contrast of 6 points.", "The absorption of a small sphere of it in water has no strong, clear peak between 0.5 and 5 eV, but rises to 98 μm² per μm³ by 5 eV. The sphere's plasmon needs ε₁ near −3.5 and a small ε₂.", "From 3.01 eV to 3.96 eV, ε₁ is negative for one polarisation and positive for another, and that is the widest of several such stretches. But to count as hyperbolic it has to be larger in size than ε₂ in both, and no such range is 0.05 eV wide. Within that stretch it comes nearest at 3.44 eV, where ε is 2.6 + 9.3i across c and −5.0 + 12i along c.", "The remaining notes are on the crystal's structure and ground state.", "The crystal lies 6 meV per atom above another structure of this formula, one from OQMD in space group P6_3/mmc."]}, "run_times": {"this_property": ["r²SCAN single point with independent-particle optics (6 atoms, 9×9×9 k-mesh, 41 empty bands): 4.2 min on 4 vCPUs (AMD EPYC)."]}}